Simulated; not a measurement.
{"material": "amorphous SiO₂/largely crystalline HfO₂ with an oxide layer of 50% Ba and 50% Dy", "family": "dipole layers between amorphous silica and largely crystalline hafnia", "design": {"dopant": "Dy", "codopant": "Ba", "share": 50}, "added_cations_1e14_per_cm2": {"Ba": 3.63, "Dy": 3.63}, "method": "Learned potentials made this structure. NEP89 quenched the two films, and PET-MAD relaxed them, and then, with every mass set to 25 u, melted the middle of the stack at 5000 K, held it at 3200 K for 4.5 ps, cooled it to 1400 K in 9 ps and then to 100 K, and relaxed it. r²SCAN in our DFT code at 500 eV (PAW, Γ point, dipole correction) then relaxed it for up to 12 steps, towards 0.12 eV/Å. Atoms tagged 0 stayed where the potentials put them, and those tagged 2 moved as one body. The undoped stacks' and crystalline oxides' values were calculated beforehand in our DFT code, with the same PAW files. A threshold shift is the vacuum step of a blank, which is the same stack with a layer of HfO₂, less this stack's. The learned potential is poor for open 4f shells, so it melted Y in place of Dy, and only the DFT relaxation tells the two apart. There Dy is trivalent, with its 4f electrons held in the core, so their levels are left out of the gap.", "check_against_measurements": "This method missed its check: for six elements, differences between mean shifts were 0.32 V off, where 0.25 was allowed and predicting no change gives 0.44. That supports a large change's direction, and not its size. The other quantities are unchecked. No measured shift was compared for Ba. Measured with Dy alone, in other stacks: about −0.25 V from a 1 nm cap, of which an unknown share reached the interface (Van Elshocht et al., Journal of Vacuum Science and Technology B 27, 209, 2009).", "limits": "There is no silicon channel, gate metal or fixed charge, and the layer was put at the interface by hand. The potentials have no explicit long-range electrostatics. PET-MAD's energies favour large dipoles more than r²SCAN's do, so it probably exaggerates differences between layers. The slab's free faces can set its gap. The melt's height is fixed by an assumed volume for each oxide, which the added thickness mostly repeats.", "note": "This is one small glass. Its step scatters from glass to glass by 0.6 to 1.2 V, depending on the layer, so only the mean of many is a prediction. A state's shares are as our DFT code divides it among the atoms, and another division would give other shares.", "caution": "Some of these results are doubtful; see the notes after them.", "zero_of_the_shifts": "The blank only adds HfO₂ to HfO₂, which should shift nothing, yet its vacuum step lies 0.26 ± 0.05 V from that of the stack with no layer, for an unknown cause. So the zero of these shifts is unsure by about that much, and those from the blank were mostly more negative than the measured ones.", "threshold_shift_of_all_cells_V": {"mean": -0.98, "standard_error": 0.08, "cells": 128, "mean_from_the_stack_with_no_layer": -0.715}, "r2SCAN": {"vacuum_step_hafnia_less_silica_eV": -1.509, "slab_gap_eV": 3.894, "highest_filled_state_shares": {"Si": 0.0, "O": 0.93, "Hf": 0.05, "Ba": 0.0, "Dy": 0.02}, "lowest_empty_state_shares": {"Si": 0.0, "O": 0.4, "Hf": 0.6, "Ba": 0.0, "Dy": 0.0}, "threshold_shift_V": 0.116, "largest_force_left_eV_per_angstrom": 0.095, "dopants": {"Ba": {"effective_coordination_number": 5.63, "oxygen_bond_angstrom": 2.719, "share_of_its_oxygens_on_Si": 0.58, "share_of_its_oxygens_on_Hf": 0.47}, "Dy": {"effective_coordination_number": 5.99, "oxygen_bond_angstrom": 2.284, "share_of_its_oxygens_on_Si": 0.33, "share_of_its_oxygens_on_Hf": 0.71}}, "Si_O_Si_bridges": 43, "oxygens_on_one_Si": 10, "O_O_bonds": 0}, "structure_from_the_learned_potentials": {"cell_angstrom": [10.5, 10.5, 29.0], "elements": "Si O O O O O O O O O Si Si O Si O O O O O Si O O Si Si Si O O Si O O O O O Si Si Si Si O O O Si O Si O O Si O Si O O O O O O O Si Si O O Si O Si Si O O Si O O O O O Si Hf Hf O Hf Hf O O O Hf O Hf O O O O O O O O O O O Hf Hf O O O O O O O O O O O Hf O O O Hf O Hf Hf O Hf O O Hf O Hf Hf O O Hf O O Hf O O Hf Hf O Hf O O O Hf O Hf O O Hf Ba O O O Ba Dy O Ba O Dy O Dy O O O Ba O Dy", "tags": "010010000000111110100001100110100011110101010110101010110010011000011110111212122212222222211122112221121221121212111212122211122111212111121221111111111111111111", "positions_angstrom": [[1.001, 0.464, 6.016], [0.726, 9.098, 9.768], [0.733, 9.462, 5.39], [10.414, 1.648, 5.675], [2.995, 8.637, 11.171], [9.079, 9.995, 8.354], [3.467, 5.588, 7.229], [7.79, 6.24, 5.028], [2.524, 7.428, 5.403], [0.857, 7.606, 7.341], [3.625, 1.691, 6.48], [9.263, 5.832, 5.611], [10.328, 2.307, 11.932], [4.38, 9.411, 11.586], [8.044, 2.886, 12.964], [7.042, 5.694, 16.266], [7.867, 6.725, 11.098], [1.061, 4.887, 7.578], [1.136, 10.488, 11.898], [0.24, 6.236, 7.971], [2.949, 3.075, 6.967], [9.174, 3.035, 7.708], [0.988, 7.881, 5.739], [8.862, 5.694, 10.268], [3.554, 3.038, 10.442], [4.939, 6.402, 5.08], [7.831, 2.153, 5.65], [0.864, 1.411, 11.095], [10.218, 6.301, 9.541], [4.55, 7.909, 7.16], [4.742, 2.189, 9.693], [6.599, 3.22, 7.708], [0.977, 0.293, 7.622], [2.572, 4.368, 7.841], [8.843, 3.022, 11.609], [0.082, 10.29, 8.85], [1.128, 7.38, 13.776], [7.499, 9.082, 10.212], [10.41, 6.859, 5.019], [5.604, 8.277, 11.824], [3.802, 6.824, 6.195], [8.138, 2.61, 10.144], [9.294, 2.764, 6.084], [7.937, 4.931, 9.19], [5.089, 1.95, 5.812], [6.667, 7.777, 10.702], [2.89, 4.1, 9.384], [7.906, 3.385, 8.685], [2.325, 2.031, 10.879], [3.947, 0.714, 7.714], [4.195, 10.182, 12.963], [9.305, 6.053, 7.235], [0.058, 1.112, 9.758], [6.349, 5.993, 7.19], [10.146, 7.438, 14.464], [5.588, 5.503, 15.54], [7.565, 9.588, 8.684], [6.233, 4.165, 5.254], [0.829, 7.861, 12.222], [6.339, 5.727, 5.584], [6.504, 0.295, 8.458], [4.988, 0.728, 8.993], [1.426, 8.984, 11.239], [2.498, 0.951, 5.568], [7.126, 8.416, 7.665], [6.422, 2.822, 6.121], [9.533, 4.225, 5.359], [1.954, 8.481, 14.694], [5.761, 7.173, 9.494], [4.028, 3.812, 11.735], [4.709, 10.176, 10.183], [5.906, 7.376, 7.896], [1.671, 2.988, 19.516], [8.79, 2.682, 19.825], [6.992, 1.64, 20.044], [8.809, 7.028, 23.553], [5.206, 8.204, 19.897], [1.805, 8.283, 21.968], [1.99, 1.136, 18.733], [1.808, 0.308, 22.163], [3.558, 9.695, 22.452], [5.308, 8.283, 21.97], [7.11, 5.243, 18.257], [0.061, 5.879, 23.976], [3.558, 3.072, 23.923], [8.808, 5.556, 22.167], [0.058, 8.318, 23.925], [5.306, 3.032, 21.967], [7.054, 3.071, 23.922], [7.057, 8.321, 23.928], [3.559, 0.632, 23.977], [8.694, 1.063, 18.328], [5.821, 6.583, 18.974], [0.258, 0.109, 16.435], [3.558, 4.444, 22.452], [0.058, 9.693, 22.455], [3.552, 3.88, 20.25], [1.853, 8.904, 18.137], [0.058, 3.07, 23.921], [7.057, 0.631, 23.981], [1.808, 3.033, 21.967], [7.102, 9.227, 20.147], [1.762, 6.075, 18.748], [3.559, 5.881, 23.979], [4.356, 6.07, 16.444], [8.807, 8.283, 21.97], [5.31, 0.307, 22.163], [0.055, 0.212, 18.48], [2.784, 3.274, 14.999], [5.307, 5.558, 22.164], [0.546, 3.587, 17.943], [7.057, 9.694, 22.457], [4.785, 1.34, 18.798], [1.809, 7.028, 23.55], [5.404, 2.937, 19.921], [5.269, 9.307, 18.149], [6.685, 0.381, 18.436], [8.807, 0.307, 22.168], [3.586, 0.388, 16.34], [5.308, 1.779, 23.55], [10.496, 6.927, 20.2], [8.808, 1.779, 23.552], [5.307, 7.029, 23.553], [7.056, 5.882, 23.977], [3.548, 9.505, 20.25], [3.392, 10.326, 18.23], [7.02, 4.234, 20.308], [0.058, 0.631, 23.977], [1.809, 1.78, 23.55], [0.094, 9.492, 20.271], [0.019, 1.714, 19.971], [1.815, 7.806, 19.91], [7.056, 4.444, 22.452], [0.026, 4.198, 20.324], [0.059, 4.444, 22.451], [9.43, 8.969, 18.035], [2.902, 3.586, 17.674], [8.544, 6.567, 18.729], [8.977, 8.215, 19.828], [1.811, 5.558, 22.16], [10.306, 5.448, 18.666], [3.554, 8.322, 23.922], [8.807, 3.033, 21.968], [1.323, 4.222, 16.164], [1.91, 0.813, 14.403], [5.402, 3.932, 15.136], [5.552, 3.89, 18.13], [6.444, 1.135, 16.673], [8.639, 1.708, 15.455], [3.817, 5.472, 18.497], [1.863, 5.926, 13.889], [4.64, 8.671, 15.002], [10.406, 3.419, 15.172], [4.487, 2.494, 16.525], [9.312, 4.626, 11.412], [0.351, 8.297, 16.381], [0.247, 5.949, 16.685], [8.647, 3.964, 18.276], [5.425, 6.248, 14.107], [8.76, 5.295, 14.124], [3.618, 6.97, 20.165], [3.723, 4.712, 13.597]]}, "structure_after_r2SCAN": {"cell_angstrom": [10.5, 10.5, 29.0], "elements": "Si O O O O O O O O O Si Si O Si O O O O O Si O O Si Si Si O O Si O O O O O Si Si Si Si O O O Si O Si O O Si O Si O O O O O O O Si Si O O Si O Si Si O O Si O O O O O Si Hf Hf O Hf Hf O O O Hf O Hf O O O O O O O O O O O Hf Hf O O O O O O O O O O O Hf O O O Hf O Hf Hf O Hf O O Hf O Hf Hf O O Hf O O Hf O O Hf Hf O Hf O O O Hf O Hf O O Hf Ba O O O Ba Dy O Ba O Dy O Dy O O O Ba O Dy", "tags": "010010000000111110100001100110100011110101010110101010110010011000011110111212122212222222211122112221121221121212111212122211122111212111121221111111111111111111", "positions_angstrom": [[1.001, 0.464, 6.016], [0.756, 9.117, 9.747], [0.733, 9.462, 5.39], [10.414, 1.648, 5.675], [2.958, 8.605, 11.249], [9.079, 9.995, 8.354], [3.467, 5.588, 7.229], [7.79, 6.24, 5.028], [2.524, 7.428, 5.403], [0.857, 7.606, 7.341], [3.625, 1.691, 6.48], [9.263, 5.832, 5.611], [10.227, 2.256, 11.962], [4.387, 9.378, 11.553], [7.847, 2.992, 12.854], [6.327, 6.053, 16.02], [7.868, 6.702, 11.11], [1.061, 4.887, 7.578], [1.086, 10.496, 11.895], [0.24, 6.236, 7.971], [2.949, 3.075, 6.967], [9.174, 3.035, 7.708], [0.988, 7.881, 5.739], [8.877, 5.691, 10.263], [3.511, 3.019, 10.456], [4.939, 6.402, 5.08], [7.831, 2.153, 5.65], [0.798, 1.408, 11.084], [10.224, 6.312, 9.541], [4.55, 7.909, 7.16], [4.7, 2.13, 9.756], [6.599, 3.22, 7.708], [0.977, 0.293, 7.622], [2.572, 4.368, 7.841], [8.786, 3.05, 11.591], [0.077, 10.295, 8.844], [0.591, 7.543, 13.758], [7.517, 9.058, 10.202], [10.41, 6.859, 5.019], [5.609, 8.255, 11.785], [3.802, 6.824, 6.195], [8.124, 2.602, 10.126], [9.294, 2.764, 6.084], [7.949, 4.932, 9.188], [5.089, 1.95, 5.812], [6.674, 7.76, 10.689], [2.894, 4.09, 9.375], [7.906, 3.385, 8.685], [2.232, 2.059, 10.849], [3.947, 0.714, 7.714], [4.267, 10.252, 12.856], [9.305, 6.053, 7.235], [0.0, 1.116, 9.747], [6.349, 5.993, 7.19], [9.544, 7.776, 14.194], [4.866, 5.856, 15.309], [7.565, 9.588, 8.684], [6.233, 4.165, 5.254], [0.699, 7.865, 12.153], [6.339, 5.727, 5.584], [6.504, 0.295, 8.458], [4.973, 0.696, 8.998], [1.399, 8.998, 11.244], [2.498, 0.951, 5.568], [7.126, 8.416, 7.665], [6.422, 2.822, 6.121], [9.533, 4.225, 5.359], [1.384, 8.601, 14.728], [5.782, 7.136, 9.484], [3.909, 3.832, 11.75], [4.663, 10.059, 10.09], [5.906, 7.376, 7.896], [0.832, 3.306, 19.33], [7.97, 3.003, 19.592], [6.164, 1.992, 19.83], [7.983, 7.358, 23.314], [4.373, 8.501, 19.667], [0.98, 8.612, 21.73], [1.162, 1.524, 18.456], [0.983, 0.637, 21.925], [2.732, 10.024, 22.214], [4.482, 8.612, 21.732], [6.298, 5.555, 18.014], [-0.765, 6.208, 23.738], [2.732, 3.401, 23.685], [7.982, 5.885, 21.928], [-0.768, 8.648, 23.687], [4.481, 3.361, 21.728], [6.228, 3.4, 23.684], [6.232, 8.65, 23.689], [2.734, 0.961, 23.738], [7.873, 1.322, 18.148], [4.993, 6.862, 18.804], [-0.635, 0.34, 16.215], [2.732, 4.773, 22.214], [-0.768, 10.022, 22.216], [2.715, 4.243, 20.0], [0.99, 9.403, 17.941], [-0.767, 3.399, 23.683], [6.231, 0.96, 23.743], [0.983, 3.362, 21.729], [6.28, 9.542, 19.908], [0.897, 6.724, 18.147], [2.733, 6.21, 23.741], [3.696, 6.426, 16.278], [7.981, 8.612, 21.732], [4.484, 0.636, 21.924], [-0.74, 0.498, 18.252], [2.14, 3.508, 14.755], [4.481, 5.887, 21.925], [-0.168, 4.015, 17.754], [6.232, 10.023, 22.218], [3.967, 1.687, 18.6], [0.984, 7.357, 23.312], [4.583, 3.298, 19.684], [4.435, 9.62, 17.941], [5.873, 0.687, 18.271], [7.981, 0.636, 21.929], [2.78, 0.742, 16.15], [4.483, 2.108, 23.312], [9.737, 7.237, 19.947], [7.982, 2.108, 23.314], [4.482, 7.358, 23.314], [6.231, 6.211, 23.738], [2.715, 9.835, 20.027], [2.59, 10.718, 18.031], [6.213, 4.565, 20.068], [-0.767, 0.96, 23.739], [0.983, 2.109, 23.312], [-0.731, 9.813, 20.056], [-0.797, 2.041, 19.736], [0.98, 8.221, 19.644], [6.231, 4.773, 22.213], [-0.793, 4.545, 20.084], [-0.767, 4.773, 22.213], [8.663, 9.198, 17.832], [2.141, 3.966, 17.357], [7.714, 6.838, 18.576], [8.165, 8.491, 19.614], [0.985, 5.887, 21.922], [9.512, 5.784, 18.373], [2.728, 8.651, 23.684], [7.981, 3.362, 21.73], [0.655, 4.559, 15.865], [0.947, 1.198, 14.402], [4.716, 4.269, 14.934], [4.739, 4.22, 17.893], [5.632, 1.393, 16.492], [7.824, 1.92, 15.275], [2.96, 5.832, 18.23], [1.1, 5.997, 14.062], [4.008, 9.047, 15.026], [9.844, 3.48, 15.04], [3.735, 2.821, 16.295], [9.34, 4.617, 11.393], [-0.356, 8.458, 16.263], [-0.795, 6.138, 16.342], [7.834, 4.25, 18.016], [4.594, 6.564, 13.885], [8.21, 5.547, 14.006], [2.734, 7.301, 19.897], [3.113, 4.905, 13.381]]}, "notes_on_the_results": {"known_limit": "Where our DFT code holds a lanthanide's 4f shell in the core, it uses pslibrary's PAW files with an added f projector. That projector was set by agreement with VASP, so a repeat in VASP isn't wholly independent. "}, "run_times": ["melt and quench of 2 cells with the learned potential PET-MAD, 64 runs (162 atoms): 2,044 to 5,319 s each on 4 vCPUs (AMD EPYC, Intel Xeon).", "r²SCAN relaxation in our DFT code, 128 runs (162 atoms): 120 to 1,355 s each on 16 vCPUs (AMD EPYC, Intel Xeon).", "HSE06 single point in our DFT code, 4 runs (162 atoms): 487 to 841 s each on 16 vCPUs (AMD EPYC)."]}